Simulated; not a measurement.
{"formula": "CuInTe2", "space_group": "I-42d", "property": "point defect", "of": {"defect": "interstitial Te"}, "method": {"name": "r²SCAN+rVV10 supercell at one k-point, searched from several starting structures in PBEsol, corrected for its size, and set against HSE06's band edges", "program": "VASP 6.6.1, with our DFT code for the band edges and the permittivity, and pydefect 0.10.1 for the correction", "known_error": "This sort of defect wasn't checked systematically, but donors' levels deeper than 0.1 eV were 0.4 eV from measured ones on average, and anion vacancies' 0.6 eV; formation energies were 0.5 eV off for Schottky and Frenkel pairs, nearly all in halides, and a like calculation of neutral oxygen vacancies was 0.8 eV off."}, "notes": ["Each charge's spin was chosen in PBEsol, at a k-point that splits degenerate levels, so a higher one may be the true one. Only its likeliest places were calculated, so a lower one may have been missed. Only the nearest neighbours are listed, so longer bonds may be left out.", "The remaining notes are on the crystal's structure and ground state.", "The ground state's two gaps alone don't show whether spin–orbit coupling has inverted the bands.", "r²SCAN+rVV10 puts Cu's and Ag's filled d levels too high, so such a compound's gap is typically 0.6 to 1.1 eV too narrow, and can close.", "With spin–orbit coupling a gap in r²SCAN+rVV10 is usually too narrow, unless the bands are inverted, so it needn't be nearer the real one than the gap without."], "caution": "Some of these results are doubtful; see the notes after them.", "structure": {"cell": {"a": 6.197, "c": 12.416}, "sites": [["Cu", "4a", 0, 0, 0], ["In", "4b", 0, 0, 0.5], ["Te", "8d", 0.2157, 0.25, 0.125]], "relaxed_in": "r²SCAN+rVV10", "starting_structure": "a measured one from the Crystallography Open Database"}, "values": {"stable_charges": null, "transition_levels": null, "formation_energy_with_fermi_level_at_valence_band_top_eV": null, "formation_energy_with_fermi_level_in_mid_gap_eV": null}, "ground_state": {"method": "r²SCAN+rVV10", "program": "our DFT code", "energy_above_hull_meV_per_atom": 0, "magnetic_order": "none"}, "notes_on_the_results": {"notes": ["Charges from +2 to −2 were calculated, in a supercell of 48 atoms whose images lie 11.6 Å apart. There, at one mean-value k-point, away from Γ, VASP relaxed 16 defect structures with PBEsol, and then, with r²SCAN+rVV10, the best at each charge that the defect held. A relaxation stops, often at its first step in the second functional, once it is predicted to gain under 4 meV more in the first or 8 meV in the second, and that gain is counted. One that runs out of steps may have up to 50 meV left. The size correction (after Kumagai and Oba) uses a static permittivity of 12.0 to 12.4 by axis, from our DFT code's perturbation theory with r²SCAN. That functional gives this crystal a direct gap of only 0.48 eV, so the permittivity is a rough one, from a coarse k-mesh that avoids the points of high symmetry.", "The band edges are HSE06's, by our DFT code, 1.0 eV apart. Aligned by the mean electrostatic potential, HSE06's valence-band top lies 0.39 eV below r²SCAN+rVV10's, and its conduction-band bottom 0.16 eV above r²SCAN+rVV10's, whose gap is 0.47 eV with the supercell's settings. These values leave out spin–orbit coupling, which narrows the ground state's gap by 0.18 eV. Unless it is said below, a deep level stays put while those edges move, so its depth changes by that edge's shift.", "The defect's levels aren't settled, since at a charge of −2 the whole cell rearranged. Started from the same rearrangement, the perfect supercell gains nothing that matters in PBEsol, so the rearrangement is the defect's own, and reaches too far for this cell.", "The study goes on without counting those runs of the defect, so none of the numbers below is settled. As the Fermi level rises through the gap, the defect's charge goes from +1 to 0. (+1/0) lies 0.20 eV above the valence-band top and 0.82 eV below the conduction-band bottom.", "At a charge of 0, it has 1 Cu at 2.64 Å, 2 In at 2.72 to 3.02 Å and 1 Te at 2.81 Å, and one Te atom has moved 1.3 Å away from it. At a charge of +1, with one unpaired electron and 57% of the atoms' spin on one Cu and two Te, it has 1 Cu at 2.61 Å, 1 Te at 2.75 Å and 2 In at 2.78 to 3.12 Å, and one Te atom has moved 1.2 Å away from it.", "Formation energy, not settled: 2.30 eV with the Fermi level in mid-gap (2.10 eV at the valence-band top and 2.30 eV at the conduction-band bottom), under the conditions of growth that favour the defect most, with a chemical potential, counted from the element at 0 K, of 0.00 eV for Te, in equilibrium with elemental Te. Under the conditions that favour it least, it costs 0.45 eV more.", "At a charge of +1 the defect can capture an electron from the conduction-band bottom, which frees 0.82 eV. Its luminescence isn't settled, since its levels aren't, so these numbers are only for information. The atoms then move, by 2.9 amu^½ Å in mass-weighted distance, and give 0.12 eV to phonons, so the emission peaks at 0.70 eV. Of that relaxation, 0.03 eV is the correction for the cell's size, mostly for the ions' polarisation beyond it. The motion and its forces are only those within the cell. By the forces that set off that motion, the phonons' mean energy is 17 meV, and so the Huang–Rhys factor is 6.9. That makes the band 0.10 eV wide at half its height in the cold, and 0.19 eV at 300 K. The two states' parabolas cross 1.1 eV up, which is the classical barrier to capture without light. Any error in HSE06's gap passes into these energies.", "At a charge of −2 at least one starting structure didn't settle, or rearranged the whole cell, and is left out.", "These further numbers aren't settled. Another state at a charge of −2 isn't counted, since the whole cell rearranged. If it is counted, then by r²SCAN+rVV10's own states, at +2, +1, 0, −1 and −2, the uncounted state at a charge of −2 misses being stable by 0.04 eV."]}, "run_times": {"this_property": ["Our DFT code, r²SCAN single point, 2 runs (8 atoms): 7 s (36 k-points) and 10 s (144 k-points) on 4 vCPUs (AMD EPYC).", "Our DFT code, r²SCAN single point with band energies, 3 runs (8 atoms): from 9 s (75 k-points, bands at 4 k-points) to 18 s (5×5×5 k-mesh, bands at 61 k-points) on 4 vCPUs (AMD EPYC), summing to 38 s.", "Our DFT code, HSE06 single point with band energies (8 atoms, 75 k-points, bands at 1 k-point): 62 s on 16 vCPUs (AMD EPYC).", "Our DFT code, r²SCAN DFPT permittivity and Born charges with their ground state (8 atoms, 32 k-points): 6.4 min on 4 vCPUs (AMD EPYC).", "Our DFT code, r²SCAN DFPT Γ-point phonons with their ground state (8 atoms, 32 k-points): 18 min on 4 vCPUs (AMD EPYC).", "pydefect, finite-size charge corrections, 17 runs: 2 to 3 s each on 4 vCPUs (AMD EPYC), summing to 35 s.", "Its runs, timed or not, include those on the perfect crystal, and any on an element, but not those behind its hull of competing phases."]}}